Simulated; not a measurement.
{"material": "amorphous SiO₂/largely crystalline HfO₂ with an oxide layer of 50% Be and 50% Nb", "family": "dipole layers between amorphous silica and largely crystalline hafnia", "design": {"dopant": "Nb", "codopant": "Be", "share": 50}, "added_cations_1e14_per_cm2": {"Be": 3.63, "Nb": 3.63}, "method": "Learned potentials made this structure. NEP89 quenched the two films, and PET-MAD relaxed them, and then, with every mass set to 25 u, melted the middle of the stack at 5000 K, held it at 3200 K for 4.5 ps, cooled it to 1400 K in 9 ps and then to 100 K, and relaxed it. r²SCAN at 500 eV (PAW, Γ point, dipole correction) then relaxed it for up to 12 steps, towards 0.12 eV/Å. Atoms tagged 0 stayed where the potentials put them, and those tagged 2 moved as one body. The undoped stacks' and crystalline oxides' values were calculated beforehand in the DFT code, with the same PAW files. A threshold shift is the vacuum step of a blank, which is the same stack with a layer of HfO₂, less this stack's.", "check_against_measurements": "This method missed its check: for six elements, differences between mean shifts were 0.32 V off, where 0.25 was allowed and predicting no change gives 0.44. That supports a large change's direction, and not its size. The other quantities are unchecked. No measured shift was compared for Be. No measured shift was compared for Nb.", "limits": "There is no silicon channel, gate metal or fixed charge, and the layer was put at the interface by hand. The potentials have no explicit long-range electrostatics. PET-MAD's energies favour large dipoles more than r²SCAN's do, so it probably exaggerates differences between layers. The slab's free faces can set its gap. The melt's height is fixed by an assumed volume for each oxide, which the added thickness mostly repeats.", "note": "This is one small glass. Its step scatters from glass to glass by 0.6 to 1.2 V, depending on the layer, so only the mean of many is a prediction. A state's shares are as the DFT code divides it among the atoms, and another division would give other shares.", "zero_of_the_shifts": "The blank only adds HfO₂ to HfO₂, which should shift nothing, yet its vacuum step lies 0.26 ± 0.05 V from that of the stack with no layer, for an unknown cause. So the zero of these shifts is unsure by about that much, and those from the blank were mostly more negative than the measured ones. This layer's mean shift is negative from the blank and positive from the stack with no layer, so the calculation doesn't show which way it moves a threshold.", "threshold_shift_of_all_cells_V": {"mean": -0.103, "standard_error": 0.074, "cells": 126, "mean_from_the_stack_with_no_layer": 0.166}, "r2SCAN": {"vacuum_step_hafnia_less_silica_eV": -1.192, "slab_gap_eV": 3.507, "highest_filled_state_shares": {"O": 0.95, "Si": 0.0, "Hf": 0.04, "Nb": 0.0, "Be": 0.0}, "lowest_empty_state_shares": {"O": 0.33, "Si": 0.02, "Hf": 0.01, "Nb": 0.63, "Be": 0.01}, "threshold_shift_V": -0.427, "largest_force_left_eV_per_angstrom": 0.087, "dopants": {"Be": {"effective_coordination_number": 3.63, "oxygen_bond_angstrom": 1.627, "share_of_its_oxygens_on_Si": 0.29, "share_of_its_oxygens_on_Hf": 0.57}, "Nb": {"effective_coordination_number": 4.34, "oxygen_bond_angstrom": 1.889, "share_of_its_oxygens_on_Si": 0.53, "share_of_its_oxygens_on_Hf": 0.29}}, "Si_O_Si_bridges": 41, "oxygens_on_one_Si": 14, "O_O_bonds": 0}, "structure_from_the_learned_potentials": {"cell_angstrom": [10.5, 10.5, 29.0], "elements": "O O O O O O Si Si O Si Si O Si Si O O O Si O O O O O Si O Si O O O O O O Si O O Si Si Si O Si O O O O Si O O O Si O O Si Si Si O Si O O O Si O Si O O O Si O O O Si O O O Hf O Hf O O Hf O O O O O Hf Hf O O O O O O Hf O Hf O O O O Hf O O O O O O Hf Hf Hf Hf O O Hf O O O Hf Hf O O O Hf O O O Hf Hf Hf O Hf O O O Hf Hf O O Hf O O O O O Hf O Nb Be O O O O O Be Nb O O O Be Nb O Be O O O O Nb", "tags": "0100101101011100000011111000011001011101100101010000111000100011111111112112211222121222121121121111222111121211222221222121222221211211121121111111111111111111111111", "positions_angstrom": [[6.141, 8.973, 7.596], [7.887, 3.414, 11.027], [9.391, 1.949, 9.356], [10.166, 5.298, 6.55], [0.823, 7.686, 10.145], [6.963, 2.756, 8.709], [8.32, 3.205, 9.487], [3.376, 5.392, 14.988], [1.742, 6.793, 5.778], [4.784, 8.709, 10.659], [8.683, 5.002, 7.156], [9.347, 0.358, 11.451], [7.794, 3.325, 12.631], [1.223, 7.465, 16.095], [5.403, 3.307, 6.751], [3.148, 7.397, 7.955], [1.824, 9.548, 8.28], [3.17, 6.574, 6.55], [3.683, 3.306, 8.729], [4.172, 9.455, 9.346], [6.413, 8.624, 10.927], [9.166, 2.771, 13.199], [8.893, 7.29, 11.289], [3.517, 3.313, 10.44], [4.368, 7.105, 10.566], [0.199, 6.823, 6.301], [8.494, 9.266, 6.872], [4.538, 7.1, 5.822], [6.724, 8.22, 5.301], [3.649, 1.836, 11.172], [3.159, 0.546, 13.706], [7.877, 6.436, 6.935], [0.592, 8.653, 8.866], [2.168, 4.032, 11.101], [10.077, 9.801, 9.35], [9.067, 0.42, 9.835], [0.016, 7.394, 11.526], [6.95, 1.284, 14.498], [7.638, 0.006, 9.111], [7.292, 7.376, 11.567], [1.337, 8.646, 14.968], [3.407, 5.007, 6.802], [8.854, 4.558, 8.73], [0.7, 6.053, 12.159], [5.357, 8.448, 6.24], [7.499, 4.794, 13.276], [4.016, 9.436, 6.582], [4.13, 9.678, 11.793], [8.147, 7.855, 6.09], [7.968, 3.675, 6.471], [6.979, 1.038, 6.763], [7.304, 10.127, 7.584], [3.161, 0.489, 12.056], [5.237, 5.738, 10.23], [5.513, 1.173, 15.344], [4.506, 4.257, 7.718], [0.11, 7.644, 7.703], [5.345, 5.358, 8.631], [7.19, 10.33, 13.729], [3.329, 9.028, 8.03], [9.567, 7.525, 5.322], [6.842, 2.643, 7.099], [6.664, 2.351, 13.298], [8.274, 1.5, 15.443], [2.435, 6.52, 15.637], [0.2, 10.335, 12.24], [4.678, 4.372, 10.916], [3.392, 4.185, 16.043], [6.695, 6.045, 10.856], [1.715, 4.798, 12.488], [0.164, 8.724, 12.439], [1.623, 0.229, 11.533], [10.35, 3.644, 23.697], [3.299, 4.163, 18.095], [1.62, 8.181, 17.58], [10.348, 10.334, 22.172], [5.099, 9.216, 21.884], [3.421, 2.687, 19.652], [5.05, 6.799, 19.529], [5.098, 6.494, 21.685], [5.099, 3.964, 21.875], [6.847, 3.645, 23.694], [1.094, 1.874, 15.684], [8.598, 9.219, 21.879], [5.113, 1.559, 19.601], [6.849, 5.083, 22.165], [10.351, 6.45, 23.637], [10.346, 1.201, 23.648], [6.788, 2.703, 19.803], [1.598, 9.214, 21.88], [10.294, 5.361, 19.961], [3.331, 5.398, 19.995], [1.598, 7.742, 23.269], [6.85, 7.885, 19.781], [3.394, 9.496, 18.182], [8.6, 3.969, 21.883], [10.252, 0.141, 20.039], [7.544, 7.05, 15.704], [8.553, 5.649, 17.91], [6.855, 9.354, 18.339], [5.106, 1.243, 21.688], [8.599, 6.496, 21.682], [3.346, 8.89, 23.699], [6.818, 0.114, 19.994], [3.259, 7.94, 19.595], [10.361, 2.678, 19.795], [6.85, 4.172, 18.272], [1.599, 2.495, 23.273], [8.616, 6.784, 19.602], [5.098, 7.743, 23.272], [10.024, 4.03, 16.051], [5.178, 0.327, 17.909], [10.351, 5.081, 22.166], [3.349, 6.448, 23.641], [1.603, 6.491, 21.683], [10.347, 8.891, 23.696], [3.349, 10.328, 22.171], [10.336, 9.487, 18.358], [6.848, 6.451, 23.64], [6.849, 8.892, 23.697], [8.6, 1.249, 21.688], [1.617, 1.622, 19.579], [1.601, 3.962, 21.879], [10.444, 7.913, 19.692], [3.35, 3.642, 23.696], [3.35, 5.08, 22.166], [8.598, 7.746, 23.267], [5.1, 2.497, 23.27], [3.351, 1.2, 23.64], [8.588, 1.64, 19.609], [1.595, 1.242, 21.69], [6.921, 5.369, 19.986], [1.608, 5.437, 18.044], [6.849, 10.334, 22.172], [10.365, 4.125, 18.211], [3.136, 10.366, 16.151], [5.215, 2.786, 17.757], [8.599, 2.496, 23.274], [5.089, 5.391, 18.107], [8.578, 3.067, 18.115], [6.853, 1.202, 23.648], [1.584, 0.117, 18.26], [3.49, 0.109, 19.953], [1.624, 6.726, 19.553], [10.219, 10.164, 16.332], [10.346, 2.868, 14.717], [8.817, 6.933, 16.832], [0.278, 0.528, 13.708], [5.121, 8.298, 17.985], [8.573, 0.294, 18.071], [4.935, 5.948, 14.811], [2.992, 5.233, 13.4], [5.276, 1.52, 16.844], [6.706, 8.787, 14.675], [8.617, 8.184, 17.983], [0.984, 3.792, 13.535], [10.244, 6.933, 16.244], [4.178, 0.056, 14.896], [6.747, 5.544, 14.846], [7.002, 7.462, 13.19], [8.663, 0.261, 16.403], [7.364, 9.647, 16.254], [1.563, 2.966, 18.026], [6.893, 4.31, 16.115], [4.965, 9.098, 14.774], [1.359, 0.006, 15.294]]}, "structure_after_r2SCAN": {"cell_angstrom": [10.5, 10.5, 29.0], "elements": "O O O O O O Si Si O Si Si O Si Si O O O Si O O O O O Si O Si O O O O O O Si O O Si Si Si O Si O O O O Si O O O Si O O Si Si Si O Si O O O Si O Si O O O Si O O O Si O O O Hf O Hf O O Hf O O O O O Hf Hf O O O O O O Hf O Hf O O O O Hf O O O O O O Hf Hf Hf Hf O O Hf O O O Hf Hf O O O Hf O O O Hf Hf Hf O Hf O O O Hf Hf O O Hf O O O O O Hf O Nb Be O O O O O Be Nb O O O Be Nb O Be O O O O Nb", "tags": "0100101101011100000011111000011001011101100101010000111000100011111111112112211222121222121121121111222111121211222221222121222221211211121121111111111111111111111111", "positions_angstrom": [[6.141, 8.973, 7.596], [7.868, 3.514, 10.944], [9.391, 1.949, 9.356], [10.166, 5.298, 6.55], [0.885, 7.714, 10.143], [6.963, 2.756, 8.709], [8.33, 3.205, 9.455], [3.472, 5.598, 14.754], [1.742, 6.793, 5.778], [4.786, 8.714, 10.644], [8.683, 5.002, 7.156], [9.34, 0.369, 11.429], [7.904, 3.502, 12.531], [1.342, 7.653, 15.89], [5.403, 3.307, 6.751], [3.148, 7.397, 7.955], [1.824, 9.548, 8.28], [3.17, 6.574, 6.55], [3.683, 3.306, 8.729], [4.172, 9.455, 9.346], [6.421, 8.66, 10.804], [9.278, 2.877, 12.998], [8.905, 7.363, 11.106], [3.513, 3.347, 10.409], [4.368, 7.112, 10.576], [0.199, 6.823, 6.301], [8.494, 9.266, 6.872], [4.538, 7.1, 5.822], [6.724, 8.22, 5.301], [3.616, 1.863, 11.111], [3.153, 0.655, 13.596], [7.877, 6.436, 6.935], [0.592, 8.653, 8.866], [2.161, 4.108, 10.985], [10.077, 9.801, 9.35], [9.063, 0.42, 9.824], [0.001, 7.431, 11.473], [7.023, 1.471, 14.323], [7.638, 0.006, 9.111], [7.321, 7.432, 11.429], [1.466, 8.844, 14.779], [3.407, 5.007, 6.802], [8.854, 4.558, 8.73], [0.61, 6.057, 12.093], [5.357, 8.448, 6.24], [7.741, 5.003, 13.134], [4.016, 9.436, 6.582], [4.148, 9.708, 11.766], [8.147, 7.855, 6.09], [7.968, 3.675, 6.471], [6.979, 1.038, 6.763], [7.304, 10.127, 7.584], [3.15, 0.509, 11.956], [5.234, 5.747, 10.226], [5.577, 1.347, 15.135], [4.506, 4.257, 7.718], [0.11, 7.644, 7.703], [5.345, 5.358, 8.631], [7.252, 10.542, 13.511], [3.329, 9.028, 8.03], [9.567, 7.525, 5.322], [6.842, 2.643, 7.099], [6.73, 2.611, 13.211], [8.368, 1.688, 15.245], [2.606, 6.761, 15.452], [0.211, 10.356, 12.176], [4.686, 4.38, 10.914], [3.468, 4.382, 15.795], [6.705, 6.074, 10.8], [1.717, 4.875, 12.37], [0.11, 8.747, 12.413], [1.634, 0.173, 11.425], [10.442, 3.944, 23.424], [3.38, 4.416, 17.843], [1.707, 8.392, 17.368], [10.44, 10.635, 21.899], [5.19, 9.516, 21.612], [3.513, 2.954, 19.386], [5.15, 7.051, 19.26], [5.189, 6.794, 21.412], [5.191, 4.265, 21.602], [6.938, 3.945, 23.422], [1.107, 2.006, 15.602], [8.69, 9.52, 21.606], [5.208, 1.832, 19.343], [6.94, 5.383, 21.892], [10.442, 6.751, 23.364], [10.438, 1.501, 23.376], [6.871, 2.979, 19.551], [1.689, 9.515, 21.607], [10.386, 5.633, 19.696], [3.419, 5.668, 19.72], [1.689, 8.042, 22.996], [6.95, 8.157, 19.533], [3.502, 9.737, 17.967], [8.691, 4.27, 21.61], [10.358, 0.431, 19.77], [7.631, 7.274, 15.512], [8.652, 5.886, 17.654], [6.948, 9.603, 18.101], [5.198, 1.544, 21.415], [8.69, 6.797, 21.41], [3.437, 9.191, 23.426], [6.915, 0.392, 19.736], [3.357, 8.2, 19.36], [10.449, 2.949, 19.53], [6.936, 4.418, 18.015], [1.69, 2.796, 23.001], [8.71, 7.04, 19.337], [5.189, 8.044, 22.999], [10.091, 4.236, 15.809], [5.277, 0.561, 17.679], [10.442, 5.381, 21.893], [3.44, 6.748, 23.368], [1.694, 6.792, 21.41], [10.438, 9.192, 23.423], [3.44, 10.629, 21.898], [10.427, 9.728, 18.12], [6.939, 6.751, 23.367], [6.94, 9.193, 23.425], [8.691, 1.549, 21.415], [1.7, 1.877, 19.302], [1.692, 4.262, 21.606], [10.534, 8.18, 19.46], [3.441, 3.942, 23.423], [3.441, 5.381, 21.893], [8.689, 8.047, 22.994], [5.192, 2.797, 22.997], [3.442, 1.5, 23.367], [8.676, 1.903, 19.343], [1.686, 1.542, 21.418], [7.007, 5.648, 19.715], [1.69, 5.69, 17.78], [6.94, 10.635, 21.9], [10.448, 4.378, 17.962], [3.277, 10.558, 15.978], [5.308, 3.02, 17.491], [8.69, 2.797, 23.001], [5.178, 5.636, 17.844], [8.662, 3.31, 17.861], [6.944, 1.502, 23.375], [1.672, 0.357, 17.974], [3.566, 0.389, 19.696], [1.714, 6.991, 19.284], [10.273, 10.299, 16.099], [10.385, 2.975, 14.574], [8.929, 7.161, 16.59], [0.339, 0.644, 13.584], [5.219, 8.533, 17.736], [8.666, 0.527, 17.828], [5.036, 6.101, 14.512], [2.988, 5.439, 13.202], [5.334, 1.739, 16.614], [6.797, 8.987, 14.465], [8.72, 8.417, 17.727], [1.113, 3.804, 13.419], [10.359, 7.112, 15.992], [4.269, 0.206, 14.725], [6.863, 5.771, 14.623], [7.083, 7.585, 13.046], [8.766, 0.432, 16.18], [7.45, 9.871, 16.021], [1.652, 3.221, 17.774], [6.993, 4.523, 15.878], [5.054, 9.265, 14.576], [1.485, 0.187, 15.138]]}, "run_times": ["melt and quench of 2 cells with the learned potential PET-MAD, 64 runs (166 atoms): 3,505 to 8,430 s each on 4 vCPUs (AMD EPYC).", "r²SCAN relaxation, 128 runs (166 atoms): 115 to 928 s each on 16 vCPUs (AMD EPYC, Intel Xeon).", "HSE06 single point, 4 runs (166 atoms): 408 to 660 s each on 16 vCPUs (AMD EPYC, Intel Xeon)."]}